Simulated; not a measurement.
{"material": "amorphous Co₅₉B₂₆Fe₁₅", "nominal_atomic_percent": {"B": 26.0, "Co": 59.0, "Fe": 15.0}, "how_its_cells_were_made": "The learned potential PET-OMat-S 1.0 cooled 4 melts of about 100 atoms (starting temperature 2500 to 2700 K) at 68 to 74 K/ps, with its pressure corrected to DFT's, to 45% of their starting temperature, and then to 300 K in a few ps. VASP, in r²SCAN at one k-point, with collinear spin from a ferromagnetic start, then relaxed each glass's atoms and volume at 0 K. So fast a quench leaves more disorder than a real glass has, and the composition may really crystallise or unmix.", "cell": "Number 2 of 4. One cell's values scatter about the glass's.", "atoms_in_the_cell": {"B": 26, "Co": 60, "Fe": 15}, "structure": {"method": "A learned potential's quench, relaxed in r²SCAN by VASP.", "cubic_cell_side_angstrom": 9.886, "positions_angstrom": {"B": [[9.65, 2.19, 7.02], [6.71, 5.4, 5.37], [1.89, 9.7, 4.47], [4.64, 6.19, 3.77], [7.28, 0.25, 7.68], [5.82, 4.07, 7.96], [4.77, 1.18, 3.55], [0.15, 2.45, 5.3], [0.28, 4.12, 8.37], [7.37, 6.17, 1.0], [0.08, 5.09, 5.79], [2.85, 4.12, 5.51], [2.33, 3.55, 2.4], [4.3, 6.62, 0.45], [2.99, 2.22, 6.15], [2.1, 7.55, 8.09], [1.29, 0.61, 0.32], [8.43, 2.38, 1.63], [5.67, 3.88, 1.65], [9.39, 4.83, 2.97], [8.2, 7.6, 0.2], [5.6, 7.59, 3.21], [7.71, 0.67, 4.26], [0.53, 8.34, 7.61], [5.12, 9.02, 5.77], [1.16, 7.07, 1.37]], "Co": [[4.66, 5.31, 5.62], [5.97, 8.61, 7.59], [9.86, 6.39, 4.18], [7.96, 0.5, 2.29], [1.41, 5.41, 2.38], [2.33, 2.4, 0.78], [8.7, 3.44, 9.65], [9.21, 1.12, 0.31], [9.53, 8.86, 1.51], [9.15, 6.51, 1.75], [9.28, 0.3, 7.7], [7.05, 8.12, 1.83], [6.43, 4.63, 9.76], [2.39, 6.43, 9.71], [1.77, 9.57, 8.53], [1.23, 8.23, 3.29], [6.47, 5.94, 7.38], [5.86, 4.39, 3.69], [3.2, 6.8, 2.3], [2.62, 5.63, 7.05], [3.85, 8.11, 4.28], [4.67, 8.38, 1.45], [3.82, 9.81, 7.35], [0.94, 4.09, 4.27], [0.45, 6.16, 7.52], [3.22, 0.11, 2.74], [1.27, 3.53, 6.68], [6.14, 7.37, 5.21], [7.74, 4.3, 1.95], [5.5, 0.67, 8.95], [4.28, 2.59, 2.26], [8.31, 4.34, 4.66], [5.6, 6.0, 1.86], [8.08, 1.87, 5.87], [4.04, 3.58, 7.16], [5.95, 9.52, 3.92], [3.57, 0.52, 0.31], [6.39, 3.56, 6.12], [0.78, 2.1, 8.73], [9.76, 0.44, 4.42], [7.64, 9.28, 5.84], [6.71, 2.31, 0.75], [0.49, 5.17, 0.17], [4.43, 5.55, 8.62], [2.17, 8.38, 6.17], [8.35, 6.51, 5.98], [0.26, 7.68, 9.5], [0.91, 0.74, 2.32], [3.91, 8.2, 9.05], [8.42, 8.39, 3.75], [6.59, 2.19, 3.39], [1.46, 0.95, 6.33], [9.02, 2.44, 3.53], [2.14, 8.72, 0.98], [3.0, 1.85, 8.25], [7.44, 9.53, 9.71], [8.64, 4.18, 7.08], [6.19, 7.18, 9.53], [3.41, 4.53, 3.64], [2.33, 4.11, 8.95]], "Fe": [[7.22, 2.34, 8.23], [7.45, 6.24, 3.47], [5.75, 1.14, 6.41], [2.35, 6.31, 4.76], [3.64, 4.66, 1.05], [9.84, 8.37, 5.67], [8.4, 5.73, 8.94], [4.67, 2.95, 9.53], [4.53, 2.79, 4.84], [4.21, 7.29, 6.83], [8.23, 7.99, 7.9], [0.39, 3.31, 1.71], [2.09, 2.06, 4.01], [3.7, 0.48, 5.13], [5.61, 0.54, 1.61]]}}, "density": {"method": "The volume that VASP's r²SCAN gave after the learned potential's quench.", "known_error": "Against 31 measured amorphous metals it was 3% high on average, and its root-mean-square error in a change was 9%.", "g_per_cm3": 8.0}}